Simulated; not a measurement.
{"material": "amorphous Sc₂Ti₂O₇ on Si", "family": "amorphous insulators on silicon, germanium and other cubic channels", "design": {"channel": "Si", "host": "Ti", "guest": "Sc", "share": 0.5, "nitrogen": 0}, "what": "band alignment of amorphous Sc₂Ti₂O₇ and Si(001), as the mean of 10 stacks", "method": "A stack is periodic, with two abrupt interfaces on Si(001), and has no native oxide, interlayer, hydrogen or fixed charge. The insulator has just enough extra anions to take the electrons of the faces' cut bonds. The insulator was melted and quenched between the faces by the learned potential PET-MAD, with every mass set to 25 u, under restraints that keep the channel whole, its back bonds free of anions, the anions apart and the film unpolarised. Then r²SCAN relaxed it for up to about eight steps at one k-point, with the channel's inner planes held, and lined up the two sides by the potentials at their atoms. The insulator's edges are medians over 6 cells of the glass alone, which PET-MAD quenched and r²SCAN relaxed. They are from PBE0 with 1/ε∞ of exact exchange, in one snapshot of PET-MAD's zero-point and 300 K vibrations. The channel's edges are HSE06's at r²SCAN's lattice, with the valence edge raised as spin–orbit coupling raises r²SCAN's. The code is our DFT code, but for the channel's lattice and spin–orbit shift and the glass's ε∞, which are VASP's. The optical permittivity is from r²SCAN in VASP.", "check_against_measurements": {"summary": "This method failed its check, against internal photoemission from one group on 12 channels and photoemission from seven groups on silicon. Between channels, a change in the insulator's conduction edge over the channel's valence edge was 0.68 eV off (root mean square), where 0.5 was allowed and predicting no change gives 0.70. A change of insulator was 0.69 eV off for electrons, against 0.64, and 0.87 for holes, against 0.92. Without silica, both were about twice as far off as predicting no change. Against internal photoemission, the conduction edges of insulators other than silica lay 0.5 eV too low on silicon, on average, and 0.5 eV too high on germanium. Barriers for holes were 0.7 eV too high on average, and Al₂O₃'s and HfO₂'s on silicon 0.9 to 2.3 eV too high. Nine of the alloy channels weren't compared, SiGe among them. The channel's gap, which the barrier for electrons subtracts, is unchecked, as are the density, the permittivity and the bonds.", "properties": {}}, "caveats": ["The potential feels no long-range field, and it sets where the ions near the interface end up, and so the interface's dipole. Melting eight pairs again in r²SCAN moved their mean barriers by up to 0.7 eV, and the standard errors leave that out.", "A stack has a gap if r²SCAN gives it over 0.3 eV at its one k-point. The others are averaged in, and the mean is unsound if they are the majority.", "By our own rule, a cell is partly crystallised if its cations' strongest Bragg peak is over half a perfect crystal's. Glassy ones have 0.15 to 0.4 of it, and some lie between.", "The hybrid's gaps of these glasses can miss those of real films by about 2 eV either way. Silica's is 9.9 eV against a measured 8.9 (Afanas'ev and Stesmans, 2000)."], "against_photoemission": "This very pair wasn't compared. In the check's LaScO₃ on Si, the insulator's conduction edge over the channel's valence edge is 0.18 eV below one group's measured value, and the barrier for holes is within 0.1 eV of what follows from that group's gap of the insulator. In the check's Sc₂O₃ on Si, the insulator's conduction edge over the channel's valence edge is 0.33 eV below one group's measured value, and the barrier for holes is 0.51 eV above what follows from that group's gap of the insulator. In the check's TiO₂ on Si, the barrier for holes is 1.13 eV above one group's measured value. This design may miss by another amount.", "percent_of_stacks_with_a_gap": 50.0, "channel_gap_ev": 1.117, "values": {"electron_barrier_ev": 0.273, "hole_barrier_ev": 3.698, "insulator_gap_ev": 5.088, "density_g_cm3": 3.441, "optical_permittivity": 4.305}, "standard_errors_of_sampling": {"electron_barrier_ev": 0.113, "hole_barrier_ev": 0.063, "insulator_gap_ev": 0.106, "density_g_cm3": 0.066, "optical_permittivity": 0.08}, "standard_deviation_between_stacks_ev": 0.164, "with_the_glass_edges_from": {"r2scan": {"electron_barrier_ev": -0.431, "hole_barrier_ev": 2.886}, "hse06": {"electron_barrier_ev": 0.082, "hole_barrier_ev": 3.538}, "dielectric_dependent_pbe0_at_rest": {"electron_barrier_ev": 0.375, "hole_barrier_ev": 3.849}}, "partly_crystallised_but_counted_with_the_rest": {"stacks": "0 of 10", "cells_of_the_glass": "0 of 6"}, "definitions": "The barrier for holes is the channel's valence edge less the insulator's, and that for electrons is the insulator's conduction edge less the channel's. By our own rule, the glass's valence edge passes over one filled level for every 20 anions, which in oxides usually puts it 0.2 to 0.7 eV under the highest, and with nitrogen can put it further. Its conduction edge passes over up to as many empty levels that are spread over fewer than ten atoms.", "run_times": ["r²SCAN and HSE06 on the channel's crystal in our DFT code (8 atoms): 26 s on 16 vCPUs (Intel Xeon).", "melt, quench and vibrations of the glass with PET-MAD, 6 runs (110 atoms): 2,311 to 3,301 s each on 4 vCPUs (AMD EPYC).", "r²SCAN relaxation of the glass in our DFT code, 6 runs (110 atoms): 186 to 826 s each on 16 vCPUs (AMD EPYC, Intel Xeon).", "levels of the glass in our DFT code, once with HSE06 and twice with dielectric-dependent PBE0, 6 runs (110 atoms): 238 to 871 s each on 16 vCPUs (AMD EPYC, Intel Xeon).", "melt and quench of the insulator on the channel with PET-MAD, 10 runs (225 atoms): 1,174 to 2,610 s each on 16 vCPUs (AMD EPYC).", "r²SCAN relaxation of the stack in our DFT code, 10 runs (225 atoms): 157 to 649 s each on 16 vCPUs (AMD EPYC, Intel Xeon)."]}